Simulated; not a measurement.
{"formula": "TlTcH2Cl8", "space_group": "C2/m", "property": "orbital make-up of the electronic states", "method": {"name": "r²SCAN+rVV10, with Löwdin's projections of the states", "program": "our DFT code", "known_error": "In our tests on 61 crystals, our DFT code and VASP agreed within 0.05 eV on a centre and 1 point on a share nine times in ten, but another choice of orbitals often changes a share by 10 to 60% of itself, and typically moves a centre by 0.1 eV, or by 0.3 for an early metal's d and 0.7 for a metal's p."}, "notes": ["Our DFT code projects the states on free atoms' orbitals, made orthogonal by Löwdin's method, and our own script averages over energy, so counts and shares are approximate.", "A shell's centre is the mean energy of the middle 80% of its filled states, over all its element's atoms, and its marks are the means around their 10% and 90% points. Its count includes its share of the bonds, so a formally empty shell has one too.", "Energies are from the valence-band top, and states are counted down to −12 eV, or −17 for Tl 6s, Tl 6p and Cl 3p. A shell may have gaps between its marks, so its centre is a mean and needn't be a level. Weight in a distant band can pull a mark far out, and the centre too.", "The shares of the highest filled and the lowest empty state are means over any states that are degenerate with them. Those within 0.3 eV can differ, since a flatter band nearby can outweigh that state.", "The rest of the states lies in shells that aren't named, such as most elements' outer s, or in no orbital, as between the atoms. Most metals' empty p shells aren't projected on, so their neighbours' counts and shares take in part of that weight.", "These states are calculated without spin–orbit coupling, which would split Tl 6p.", "The remaining notes are on the crystal's structure and ground state.", "Without a U, the gap in r²SCAN+rVV10 of a compound with moments on an open d shell can be several times too narrow.", "r²SCAN+rVV10 can choose the wrong magnetic order, or give one to a crystal that really has none."], "structure": {"cell": {"a": 10.042, "b": 7.267, "c": 7.726, "beta": 94.74}, "sites": [["Tl", "2a", 0, 0, 0], ["Tc", "2c", 0, 0, 0.5], ["H", "4i", 0.2739, 0, 0.7918], ["Cl", "4i", 0.2339, 0, 0.5254], ["Cl", "4i", 0.2968, 0, 0.9643], ["Cl", "8j", -0.0007, 0.2283, 0.2849]], "relaxed_in": "r²SCAN+rVV10", "starting_structure": "a calculated one from the Alexandria database"}, "values": {"filled_shells": {"Tl 6s": {"electrons_per_atom": 1.6, "centre_eV": -4.82, "lower_mark_eV": -7.6, "upper_mark_eV": -0.7}, "Tl 6p": {"electrons_per_atom": 1.0, "centre_eV": null, "lower_mark_eV": null, "upper_mark_eV": -2.6}, "Tc 4d": {"electrons_per_atom": 5.2, "centre_eV": -3.56, "lower_mark_eV": -5.3, "upper_mark_eV": -0.8}, "H 1s": {"electrons_per_atom": 0.5, "centre_eV": -6.49, "lower_mark_eV": -6.6, "upper_mark_eV": -5.9}, "Cl 3p": {"electrons_per_atom": 5.3, "centre_eV": -3.17, "lower_mark_eV": -5.7, "upper_mark_eV": -1.6}}, "shares_within_0.3_eV_of_the_valence_band_top_percent": {"Cl 3p": 53, "Tl 6s": 38, "Tc 4d": 7, "Tl 6p": 1, "the rest": 2}, "shares_within_0.3_eV_of_the_conduction_band_bottom_percent": {"Cl 3p": 52, "Tl 6s": 35, "Tc 4d": 11, "the rest": 2}, "shares_of_the_highest_filled_state_percent": {"Cl 3p": 58, "Tl 6s": 41, "the rest": 2}, "shares_of_the_lowest_empty_state_percent": {"Cl 3p": 56, "Tl 6s": 43, "the rest": 2}}, "ground_state": {"method": "r²SCAN+rVV10", "program": "our DFT code", "energy_above_hull_meV_per_atom": 35, "magnetic_order": "antiferromagnetic"}, "notes_on_the_results": {"notes": ["Part of Tl 6p lies far down, among the s bands, which pull its lower mark down to −16.1 eV, and can pull its centre too, which comes out at −7.43 eV, so neither is given as a value."]}, "run_times": {"this_property": ["Our DFT code, r²SCAN+rVV10 single point with density of states (24 atoms, 48 k-points, 384-point k-mesh for the density of states, spin-polarised): 1.7 min on 16 vCPUs (Intel Xeon)."]}}